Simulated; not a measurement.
{"formula": "AgRhF6", "space_group": "P2_1/c", "property": "band gap", "method": {"name": "HSE06, without phonons or spin–orbit coupling", "program": "dft", "known_error": "In our one test on a magnet of a 4d or 5d metal HSE06's gap was about 2 eV wider than the measured one, and in 44 magnetic insulators of 3d metals it missed by 0.7 eV on average."}, "notes": ["An atomic sphere holds only a third to three quarters of a 4d or 5d ion's spin.", "The remaining notes are on the crystal's structure and ground state.", "r²SCAN can choose the wrong magnetic order, or give one to a crystal that really has none."], "caution": "The crystal's structure or ground state is in some doubt; see the notes after the results.", "structure": {"cell": {"a": 4.96, "b": 5.581, "c": 9.525, "beta": 122.36}, "sites": [["Ag", "2a", 0, 0, 0], ["Rh", "2d", 0.5, 0, 0.5], ["F", "4e", 0.1107, 0.1604, 0.4298], ["F", "4e", 0.274, 0.6981, 0.4236], ["F", "4e", 0.4373, 0.0515, 0.2895]], "relaxed_in": "r²SCAN", "starting_structure": "a calculated one from the Alexandria database"}, "values": {"band_gap_eV": 1.54, "gap_type": "direct", "valence_top_at": "Γ", "conduction_bottom_at": "Γ", "least_direct_gap_eV": 1.54, "sizes_of_the_largest_moments_within_atomic_spheres_μB": {"Rh": 0.64, "Ag": 0.62, "F": 0.11}}, "ground_state": {"method": "r²SCAN", "program": "dft", "energy_above_hull_meV_per_atom": 7, "band_gap_eV": 0.14, "magnetic_order": "ferromagnetic"}, "notes_on_the_results": {"notes": ["Both edges belong to the minority spin.", "The remaining notes are on the crystal's structure and ground state.", "The crystal lies 7 meV per atom above another structure of this formula, one from Alexandria in space group P-1.", "The ground state leaves out spin–orbit coupling, which is strong on Rh, and can change or remove the moments, and with them the order and any gap."]}, "run_times": {"this_property": ["HSE06 single point with band energies, 2 runs (16 atoms, 36 k-points, spin-polarised): 54 s (bands at 12 k-points) and 55 s (bands at 5 k-points) on 16 vCPUs (AMD EPYC)."]}}